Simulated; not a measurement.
{"formula": "Sr2LaTa3O11", "space_group": "Immm", "property": "lattice thermal conductivity", "of": {"temperature_K": 300}, "method": {"name": "harmonic phonons by finite displacements in r²SCAN", "program": "Our DFT code for the forces and phonopy 4.13 for the interpolation, with our own scripts for the force constants and sums", "known_error": "In our tests of r²SCAN, 11 of 136 crystals with a measured structure had an imaginary mode, and in 7 crystals whose lowest mode was at 20i to 73i cm⁻¹, VASP's lay within 9 cm⁻¹ of it."}, "notes": ["Wavevectors q are in the reciprocal axes of the conventional cell.", "The values leave out spin–orbit coupling.", "The remaining notes are on the crystal's structure and ground state.", "In a wide-gap oxide of Ti, V, Nb, Ta, Mo or W, the gap in r²SCAN is typically 0 to 15% below the measured edge of absorption, by our tests."], "caution": "Some of these results are doubtful; see the notes after them.", "structure": {"cell": {"a": 3.956, "b": 5.705, "c": 21.598}, "sites": [["Sr", "4i", 0, 0, 0.2962], ["La", "2b", 0, 0.5, 0.5], ["Ta", "2d", 0.5, 0, 0.5], ["Ta", "4i", 0, 0, 0.1356], ["O", "2c", 0.5, 0.5, 0], ["O", "4j", 0.5, 0, 0.1207], ["O", "8l", 0, 0.2366, 0.0596], ["O", "8l", 0, 0.2376, 0.1948]], "relaxed_in": "r²SCAN", "starting_structure": "a calculated one from the Materials Project"}, "values": {"conductivity_W_per_m_K": null}, "ground_state": {"method": "r²SCAN", "program": "our DFT code", "energy_above_hull_meV_per_atom": 24, "magnetic_order": "none"}, "notes_on_the_results": {"notes": ["No conductivity was calculated, since the Boltzmann equation needs every phonon to be real.", "There are imaginary modes at 4 of the 5 wavevectors that were calculated. The lowest calculated mode is 104i cm⁻¹ at q = (1/2, 0, 1/2). It has 94% of its kinetic energy on O. O moves furthest. So the crystal would distort at 0 K, unless zero-point motion prevents it. Heat can make such a structure stable, which harmonic phonons can't show."]}, "run_times": {"this_property": ["Our DFT code, r²SCAN single point, 21 runs (17 atoms, 72 k-points): 18 to 39 s each on 4 vCPUs (AMD EPYC), summing to 11 min.", "Our DFT code, r²SCAN single point, 59 runs (34 atoms, 36 k-points): 17 to 32 s each on 16 vCPUs (AMD EPYC), summing to 22 min.", "Our DFT code, r²SCAN DFPT permittivity and Born charges with their ground state (17 atoms, 40 k-points, further k-points of its own for the field's response): 18 s on 16 vCPUs (AMD EPYC).", "phonopy, phonon spectrum and thermal properties from given force constants (17 atoms): 19 s on 4 vCPUs (Intel Xeon).", "phonopy, phonon density of states from given force constants (17 atoms): 9 s on 4 vCPUs (Intel Xeon).", "Together these used 6.7 vCPU-hours."]}}